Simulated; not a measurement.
{"formula": "BiNbO4", "space_group": "Pnna", "property": "Seebeck coefficient against doping and temperature", "of": {"carriers": "electrons"}, "method": {"name": "Boltzmann equation at a constant relaxation time, on HSE06's bands with spin–orbit coupling, as our own script fitted them to its levels and r²SCAN's", "program": "The DFT code and BoltzTraP2 26.3.1"}, "notes": ["BoltzTraP2 interpolated the bands from 181 k-points that symmetry leaves distinct, and misses further points near the edges by about 2 meV.", "Each mass is that of one parabolic band with as many electrons and the same conductivity or Seebeck coefficient.", "The values without an axis are for grains of all orientations side by side.", "While one sign of carrier conducts, the coefficient depends on how the relaxation time changes with energy, and not on its length. The second set of values has scattering in proportion to the density of states, which in doped crystals missed measurements by more, nearly always falling short, and sometimes had the wrong sign.", "The highest power factor is sought among the dopings of 10¹⁷ to 10²¹ per cm³ that give the coefficient the carriers' own sign, and leave the Fermi level within 0.5 eV of the gap.", "Doping only moves the Fermi level in the static crystal's bands, which is crude at 10²¹ per cm³. Phonon drag and polarons are left out, and whether the crystal can be so doped or so heated isn't calculated.", "The remaining notes are on the crystal's structure and ground state.", "With spin–orbit coupling a gap in r²SCAN is usually too narrow, so it needn't be nearer the real one than the gap without."], "caution": "Some of these results are doubtful; see the notes after them.", "structure": {"cell": {"a": 5.71, "b": 11.728, "c": 5.016}, "sites": [["Bi", "4c", 0.25, 0, 0.2183], ["Nb", "4d", 0.6511, 0.25, 0.25], ["O", "8e", 0.0826, 0.0985, 0.914], ["O", "8e", 0.1429, 0.6943, 0.0041]], "relaxed_in": "r²SCAN", "starting_structure": "a measured one from the Crystallography Open Database"}, "values": {"net_doping_per_cm3": [1e+18, 1e+19, 1e+20, 1e+21], "seebeck_coefficient_microvolt_per_K": {"300 K": [-632, -435, -249, -101], "600 K": [-732, -534, -337, -150], "900 K": [-772, -574, -376, -181]}, "seebeck_coefficient_with_scattering_by_density_of_states_microvolt_per_K": {"300 K": [-537, -340, -157, -39], "600 K": [-651, -453, -259, -93], "900 K": [-713, -515, -318, -136]}, "seebeck_coefficient_by_axis_microvolt_per_K": {"a": {"300 K": [-646, -449, -258, -101], "600 K": [-734, -536, -338, -148], "900 K": [-772, -573, -375, -179]}, "b": {"300 K": [-624, -428, -243, -105], "600 K": [-734, -536, -340, -156], "900 K": [-774, -576, -378, -183]}, "c": {"300 K": [-640, -442, -254, -92], "600 K": [-726, -528, -330, -140], "900 K": [-767, -569, -371, -177]}}, "conductivity_over_relaxation_time_1e18_per_ohm_m_s": {"300 K": [0.017, 0.17, 1.7, 15], "600 K": [0.014, 0.14, 1.3, 12], "900 K": [0.011, 0.11, 1.0, 9.3]}, "conductivity_over_relaxation_time_by_axis_1e18_per_ohm_m_s": {"a": {"300 K": [0.0091, 0.092, 0.93, 8.7], "600 K": [0.0077, 0.077, 0.76, 6.7], "900 K": [0.006, 0.06, 0.59, 5.3]}, "b": {"300 K": [0.029, 0.29, 2.9, 24], "600 K": [0.023, 0.23, 2.2, 20], "900 K": [0.018, 0.18, 1.8, 16]}, "c": {"300 K": [0.013, 0.13, 1.3, 12], "600 K": [0.01, 0.1, 1.0, 8.7], "900 K": [0.0078, 0.078, 0.77, 6.8]}}, "fermi_level_above_the_conduction_band_bottom_eV": {"300 K": [-0.12, -0.06, 0.01, 0.11], "600 K": [-0.31, -0.19, -0.07, 0.08], "900 K": [-0.53, -0.35, -0.17, 0.03]}, "conductivity_mass_in_electron_masses": {"300 K": [1.6, 1.6, 1.7, 1.9], "600 K": [2.1, 2.1, 2.1, 2.4], "900 K": [2.7, 2.7, 2.7, 3.0]}, "seebeck_mass_in_electron_masses": {"300 K": [2.9, 2.9, 3.1, 3.6], "600 K": [3.2, 3.2, 3.2, 3.1], "900 K": [2.9, 2.9, 2.9, 2.7]}, "highest_power_factor_over_relaxation_time_1e10_W_per_m_K2_s": {"300 K": 16, "600 K": 27, "900 K": 30}, "doping_at_that_power_factor_per_cm3": {"300 K": 6e+20, "600 K": 7e+20, "900 K": 9e+20}, "seebeck_coefficient_at_that_power_factor_microvolt_per_K": {"300 K": -130, "600 K": -177, "900 K": -190}, "gap_of_these_bands_eV": 4.06}, "ground_state": {"method": "r²SCAN", "program": "dft", "energy_above_hull_meV_per_atom": 0, "magnetic_order": "none"}, "notes_on_the_results": {"notes": ["The bands are r²SCAN's, corrected by a fit to HSE06's own levels at 62 k-points. Near the edges the fit misses a point that is left out of it by about 18 meV, on average.", "The bands have a gap of 4.06 eV, against a gap of 3.24 eV in r²SCAN with spin–orbit coupling.", "Within 0.3 eV of their bottom, the conduction bands have minima at the zone-boundary point k = (0, 0.5, 0.5) (one valley), at a point near k = (0.21, 0, 0) (2 valleys, 0.04 eV higher), at a point near k = (0.5, 0, 0.31) (2 valleys, 0.09 eV higher) and at a point near k = (0.5, 0, 0.29) (2 valleys, 0.15 eV higher). Here k is in the reciprocal axes of the conventional cell. Near the valence band's top the fit misses one of HSE06's own levels by 65 meV. Valleys with a barrier of under 15 meV between them count as one.", "The remaining notes are on the crystal's structure and ground state.", "Without spin–orbit coupling, a wide gap in r²SCAN of an oxide of Bi is typically within about 10% of the measured edge of absorption."], "on_the_method": {"known_error": "In our only tests with gaps over 1 eV in r²SCAN, on three oxides and TiCoSb, whose gaps reach 2.2 eV, it fell short of all 14 measured coefficients, typically by a third."}}, "run_times": {"this_property": ["r²SCAN+SOC single point with band energies, 7 runs (24 atoms, 24 k-points): from 21 s (bands at 8 k-points) to 61 s (bands at 54 k-points) on 16 vCPUs (AMD EPYC), summing to 4.3 min.", "Gaussian-process model of a hybrid's correction to the bands, 5 runs: 2 to 4 s each on 4 vCPUs, summing to 13 s.", "HSE06+SOC single point with band energies, 9 runs (24 atoms, 18 k-points, bands at 6 k-points, light settings): 1.7 to 4.2 min each on 32 vCPUs (AMD EPYC), summing to 22 min.", "BoltzTraP2, band interpolation and Boltzmann transport (24 atoms, 22 bands, 181 irreducible k-points): 5 s on 4 vCPUs (Intel Xeon).", "BoltzTraP2, band interpolation and search for valleys (24 atoms, 22 bands, 181 irreducible k-points): 2 s on 4 vCPUs (Intel Xeon).", "Together these used 13 vCPU-hours."]}}